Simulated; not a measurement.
{"material": "amorphous Si₆₄Al₂₈P₈ oxide", "family": "silicate glasses and oxynitrides", "design": {"base": "Si", "second": "Al", "second_percent": 28, "third": "P", "third_percent": 8, "fourth": null, "fourth_percent": 0, "nitrogen": 0}, "nominal_atomic_percent": {"Al": 9.66, "O": 65.52, "P": 2.76, "Si": 22.07}, "method": "One cell of this glass, which learned potentials quenched from the melt and DFT then relaxed. One cell's values scatter about the glass's. Springs kept the hot anions from pairing. So fast a quench leaves more disorder than a real glass has, and the composition may really crystallise or unmix. VASP then calculated the cells in r²SCAN+rVV10 at one k-point, without spin. A cell counts as relaxed if no force is over 0.15 eV/Å. A learned potential proposes how the ions follow a strain or a field, and directions in which it slides are pinned. That can leave one cell's modulus a fifth too high. The moduli are Voigt's averages, an upper bound. Neighbours are counted within 1.32 times the cation's usual distance to its three nearest anions, and their means are over the cations. The mean bond length averages each kind of bond's median. The formation energy is from the elements' crystals and molecules, whose runs had their own cutoff and k-meshes, with no correction. The electrons' responses are plain r²SCAN's. The spectrum is of independent electrons on a finer mesh, with the empty bands raised by HSE06's shift. Tauc's line is fitted where α is 30,000 to 200,000 per cm, and no gap is given where it ends well below the cells' lowest transitions. The index is at 633 nm, from ε∞ in a finite field, with that spectrum's dispersion.", "check_against_measurements": {"summary": "Against measurements on dense films and bulk glasses of oxides and oxynitrides, this method's mean error, and its root-mean-square error in a change, were: density 1% low and 5% (45 cases); Young's modulus 18% low and 21% (29 cases); index 1% high and 3% (34 cases); dielectric constant κ 3% low and 37% (76 cases); Tauc gap 13% low and 23% (31 cases, and 1 with no value). Over amorphous materials of all sorts, they were 1% high and 2% for 50 bond lengths, and 1% high and 13% for 53 coordination numbers. No formation energy or thermal conductivity was compared.", "properties": {"density": {"bar": "met", "least_change_taken_as_resolved": "12%"}, "Young's modulus": {"bar": "missed, with an error in a change of 21% (23% among films), against a bar of 11% and 64% for predicting no change", "least_change_taken_as_resolved": "26%"}, "refractive index": {"bar": "missed, with an error in a change of 4.1% among films, against a bar of 3.5% and 19% for predicting no change", "least_change_taken_as_resolved": "7%"}, "dielectric constant κ": {"bar": "missed, with an error in a change of 37% (45% among films), against a bar of 15% and 90% for predicting no change", "least_change_taken_as_resolved": "57%"}, "Tauc gap": {"bar": "missed, with an error in a change of 23%, against a bar of 9% and 39% for predicting no change", "least_change_taken_as_resolved": "26%"}, "mean bond length": {"bar": "missed, with an error in a change of 2.7% among films, against a bar of 2% and 22% for predicting no change", "least_change_taken_as_resolved": "4%"}, "mean coordination number": {"bar": "missed, with an error in a change of 13% (15% among films), against a bar of 10% and 69% for predicting no change", "least_change_taken_as_resolved": "17%"}}}, "atoms_in_the_cell": {"Al": 9, "O": 63, "P": 3, "Si": 21}, "density_g_per_cm3": 2.575, "youngs_modulus_gpa": 96.577, "mean_coordination": 4.03, "mean_bond_length_angstrom": 1.65, "formation_energy_ev_per_atom": -2.94, "bulk_modulus_gpa": 60.968, "shear_modulus_gpa": 39.069, "failures": [], "structure_from_the_learned_potential": {"cubic_cell_side_angstrom": 10.77, "positions_angstrom": {"Al": [[4.167, 10.496, 3.019], [10.424, 10.152, 8.168], [6.668, 10.488, 1.219], [8.357, 8.35, 6.737], [5.0, 9.491, 9.521], [7.015, 6.057, 5.443], [9.006, 10.435, 3.574], [2.928, 7.028, 9.759], [6.515, 1.608, 8.784]], "O": [[1.927, 5.933, 2.001], [6.804, 8.952, 6.061], [6.995, 2.39, 3.453], [7.026, 0.502, 7.547], [3.01, 3.567, 1.774], [9.781, 8.838, 4.202], [9.856, 1.806, 0.963], [7.188, 6.013, 1.141], [2.851, 9.997, 3.985], [5.804, 3.056, 8.087], [1.553, 4.404, 4.844], [6.744, 9.627, 10.346], [9.854, 5.779, 0.786], [5.114, 9.537, 1.727], [8.76, 2.139, 6.541], [5.748, 2.054, 5.648], [2.978, 1.643, 8.312], [5.552, 0.088, 3.934], [9.219, 10.079, 6.743], [1.544, 7.562, 10.715], [9.512, 3.709, 9.969], [3.292, 5.467, 10.526], [3.763, 1.308, 2.401], [2.794, 10.466, 6.615], [7.879, 3.358, 1.19], [8.012, 8.161, 8.422], [7.839, 1.75, 9.861], [2.159, 2.119, 5.916], [1.57, 4.154, 7.418], [5.697, 6.759, 6.432], [1.064, 4.113, 0.293], [8.678, 8.016, 0.169], [2.963, 8.354, 1.935], [3.045, 1.804, 0.059], [0.412, 8.656, 7.906], [7.858, 0.428, 4.915], [5.608, 4.091, 2.005], [4.057, 3.995, 6.184], [3.272, 10.072, 9.763], [9.583, 4.426, 7.423], [8.464, 6.869, 5.854], [2.635, 7.193, 8.075], [9.499, 4.148, 4.923], [1.86, 8.221, 5.704], [6.118, 1.392, 1.235], [0.397, 8.085, 2.349], [0.48, 6.373, 6.689], [9.355, 10.141, 9.538], [0.01, 3.592, 2.865], [4.418, 8.689, 5.559], [10.136, 0.978, 3.45], [4.447, 7.939, 10.464], [5.153, 8.748, 7.949], [0.238, 5.656, 9.157], [7.08, 4.283, 6.146], [5.172, 0.689, 9.468], [1.405, 1.601, 1.938], [4.954, 6.75, 2.061], [8.82, 7.221, 2.648], [7.986, 10.175, 2.246], [10.677, 6.269, 3.954], [0.591, 0.758, 7.712], [6.61, 5.757, 3.803]], "P": [[10.114, 7.594, 3.379], [2.8, 2.062, 1.549], [5.525, 8.284, 6.553]], "Si": [[2.934, 9.38, 5.439], [8.226, 0.597, 6.538], [2.401, 3.712, 6.087], [6.577, 2.77, 1.925], [5.551, 3.369, 6.557], [8.751, 2.588, 0.064], [10.535, 4.832, 10.446], [2.046, 1.032, 7.126], [8.727, 3.726, 6.273], [0.266, 5.114, 7.644], [6.104, 5.621, 2.301], [0.088, 4.596, 4.149], [6.448, 1.255, 4.441], [2.386, 4.826, 0.893], [10.632, 2.027, 2.359], [4.435, 8.072, 1.331], [1.385, 7.65, 7.159], [8.232, 9.017, 9.748], [3.547, 0.858, 9.58], [8.603, 6.738, 1.087], [1.667, 7.474, 1.517]]}}, "structure_relaxed_by_dft": {"cubic_cell_side_angstrom": 10.763, "positions_angstrom": {"Al": [[4.162, 10.488, 3.017], [10.42, 10.142, 8.158], [6.663, 10.483, 1.219], [8.349, 8.351, 6.725], [4.997, 9.484, 9.514], [7.017, 6.053, 5.442], [9.003, 10.425, 3.578], [2.944, 7.009, 9.743], [6.507, 1.6, 8.78]], "O": [[1.926, 5.934, 2.0], [6.795, 8.957, 6.053], [6.997, 2.382, 3.448], [7.025, 0.498, 7.544], [3.0, 3.565, 1.784], [9.78, 8.836, 4.195], [9.846, 1.797, 0.97], [7.173, 6.008, 1.144], [2.843, 9.992, 3.979], [5.811, 3.049, 8.083], [1.555, 4.416, 4.837], [6.739, 9.622, 10.341], [9.843, 5.764, 0.793], [5.117, 9.54, 1.722], [8.753, 2.138, 6.528], [5.752, 2.055, 5.646], [2.958, 1.643, 8.32], [5.539, 0.081, 3.944], [9.214, 10.061, 6.737], [1.563, 7.554, 10.697], [9.504, 3.69, 9.958], [3.296, 5.451, 10.517], [3.76, 1.316, 2.422], [2.8, 10.467, 6.61], [7.871, 3.358, 1.187], [7.999, 8.167, 8.409], [7.824, 1.733, 9.864], [2.16, 2.129, 5.91], [1.573, 4.158, 7.414], [5.703, 6.764, 6.429], [1.058, 4.106, 0.297], [8.665, 8.006, 0.169], [2.964, 8.36, 1.932], [3.063, 1.803, 0.077], [0.432, 8.655, 7.915], [7.856, 0.42, 4.909], [5.593, 4.086, 2.006], [4.06, 4.0, 6.172], [3.266, 10.059, 9.777], [9.577, 4.42, 7.415], [8.463, 6.874, 5.843], [2.647, 7.174, 8.058], [9.489, 4.155, 4.909], [1.852, 8.215, 5.695], [6.103, 1.388, 1.237], [0.389, 8.075, 2.337], [0.468, 6.374, 6.685], [9.353, 10.137, 9.53], [0.015, 3.589, 2.857], [4.409, 8.678, 5.562], [10.138, 0.974, 3.461], [4.454, 7.931, 10.455], [5.15, 8.743, 7.942], [0.23, 5.654, 9.156], [7.076, 4.285, 6.144], [5.161, 0.681, 9.451], [1.407, 1.6, 1.925], [4.948, 6.754, 2.073], [8.813, 7.221, 2.646], [7.978, 10.176, 2.25], [10.666, 6.273, 3.945], [0.577, 0.76, 7.681], [6.606, 5.739, 3.807]], "P": [[10.106, 7.592, 3.372], [2.804, 2.062, 1.56], [5.521, 8.285, 6.548]], "Si": [[2.926, 9.376, 5.434], [8.223, 0.594, 6.533], [2.404, 3.724, 6.078], [6.567, 2.77, 1.923], [5.551, 3.373, 6.554], [8.742, 2.575, 0.067], [10.52, 4.819, 10.438], [2.042, 1.038, 7.116], [8.722, 3.725, 6.262], [0.263, 5.113, 7.642], [6.093, 5.616, 2.307], [0.089, 4.602, 4.136], [6.446, 1.246, 4.439], [2.381, 4.82, 0.893], [10.631, 2.022, 2.362], [4.438, 8.072, 1.33], [1.388, 7.64, 7.155], [8.226, 9.014, 9.743], [3.537, 0.856, 9.584], [8.591, 6.727, 1.087], [1.669, 7.478, 1.51]]}}, "run_times": ["melt and quench on the learned potential PET-MAD-S 1.6 (with VASP's single points, to correct its pressure), 6 runs (96 to 99 atoms): 5,281 to 7,601 s each on 4 vCPUs (AMD EPYC).", "r²SCAN+rVV10 relaxation in VASP, 6 runs (96 to 99 atoms): 255 to 454 s each on 16 vCPUs (AMD EPYC, Intel Xeon).", "r²SCAN response to a field in VASP, 4 runs (96 to 99 atoms): 891 to 1,230 s each on 16 vCPUs (AMD EPYC, Intel Xeon).", "r²SCAN response to a field in VASP (again, by damped steps, as the Born charges had missed their sum rule), 2 runs (96 to 99 atoms): 1,555 to 1,856 s each on 16 vCPUs (AMD EPYC).", "r²SCAN+rVV10 force constants in VASP, 4 runs (96 to 99 atoms): 343 to 610 s each on 16 vCPUs (AMD EPYC, Intel Xeon).", "r²SCAN+rVV10 elastic constants in VASP, 6 runs (96 to 99 atoms): 716 to 1,151 s each on 16 vCPUs (AMD EPYC).", "HSE06 levels in VASP, 4 runs (96 to 99 atoms): 100 to 145 s each on 16 vCPUs (AMD EPYC, Intel Xeon).", "r²SCAN optical spectrum in VASP, 4 runs (96 to 99 atoms): 301 to 596 s each on 16 vCPUs (AMD EPYC, Intel Xeon)."]}